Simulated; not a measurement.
{"formula": "Ga7BN8", "space_group": "Cm", "property": "point defect", "of": {"defect": "Be on B's site"}, "method": {"name": "r²SCAN supercell at one k-point, searched from several starting structures in PBEsol, corrected for its size, and set against HSE06's band edges, with the energies of the states that are stable or nearly so from a larger supercell of 128 atoms", "program": "VASP 6.6.1, with our DFT code for the band edges and the permittivity, and pydefect 0.10.1 for the correction", "known_error": "Twenty-four acceptors' levels were 0.26 eV from measured ones on average, and mostly too deep; formation energies were 0.5 eV off for Schottky and Frenkel pairs, nearly all in halides, and a like calculation of neutral oxygen vacancies was 0.8 eV off; those tests had no larger supercell, with which 21 acceptors' error fell from 0.22 to 0.16 eV."}, "notes": ["Charges from +1 to −1 were calculated, in a supercell of 64 atoms whose images lie 9.6 Å apart. There, at one mean-value k-point, away from Γ, VASP relaxed twelve defect structures with PBEsol, and then, with r²SCAN, the best at each charge that the defect held. A relaxation stops, often at its first step in the second functional, once it is predicted to gain under 4 meV more in the first or 8 meV in the second, and that gain is counted. One that runs out of steps may have up to 50 meV left. The size correction (after Kumagai and Oba) uses a static permittivity of 10.2 to 10.7 by axis.", "The remaining notes are on the crystal's structure and ground state.", "The gap in r²SCAN is typically 20 to 30% too narrow, by our tests."], "caution": "Some of these results are doubtful; see the notes after them.", "values": {"host_band_gap_eV": 3.4, "stable_charges": [0, -1], "transition_levels": [{"charges": "0/-1", "above_valence_band_eV": 0.15, "below_conduction_band_eV": 3.25, "kind": "shallow acceptor"}], "formation_energy_with_fermi_level_at_valence_band_top_eV": {"0": 0.48, "-1": 0.63}, "formation_energy_with_fermi_level_in_mid_gap_eV": -1.07, "growth_for_these_energies": {"favours_the_defect": "most", "chemical_potentials_from_elements_at_0_K_eV": {"Be": -1.34, "B": -1.73}, "in_equilibrium_with": ["the phases into which the crystal would decompose, in its place", "N₂ gas at 1000 K and 1 bar", "solid GaN from the Materials Project", "solid Be₃N₂ from the Materials Project"]}}, "structure": {"cell": {"a": 10.127, "b": 6.215, "c": 7.377, "beta": 133.1}, "sites": [["Ga", "2a", 0, 0, 0], ["Ga", "2a", 0.0972, 0, 0.6761], ["Ga", "2a", 0.5184, 0, 0.0025], ["Ga", "4b", 0.2661, 0.2506, 0.5136], ["Ga", "4b", 0.3446, 0.2446, 0.1737], ["B", "2a", 0.5934, 0, 0.6744], ["N", "2a", 0.3287, 0, 0.0038], ["N", "2a", 0.4301, 0, 0.6711], ["N", "2a", 0.792, 0, 0.9683], ["N", "2a", 0.9101, 0, 0.6752], ["N", "4b", 0.0777, 0.2775, 0.5267], ["N", "4b", 0.1548, 0.2452, 0.1754]], "relaxed_in": "r²SCAN", "starting_structure": "an ordered model of a disordered alloy, made by putting other elements into a structure from the Materials Project or the Crystallography Open Database and relaxing it with the learned potential PET-OMat"}, "ground_state": {"method": "r²SCAN", "program": "our DFT code", "energy_above_hull_meV_per_atom": 136, "magnetic_order": "none"}, "notes_on_the_results": {"notes": ["Aligned by the mean electrostatic potential, HSE06's valence-band top lies 0.57 eV below r²SCAN's, and its conduction-band bottom 0.30 eV above r²SCAN's, whose gap is 2.53 eV with the supercell's settings. Unless it is said below, a deep level stays put while those edges move, so its depth changes by that edge's shift.", "With r²SCAN, VASP also relaxed the states that are stable or nearly so in a larger supercell, of 128 atoms whose images lie 11.9 Å apart, and corrected them likewise. That changed their energies by +0.04 eV at −1. The results include those changes, while the structures and any other state's energy are the first cell's. Counting from the valence-band top, the first cell alone gave (0/−1) shallow, about 0.15 eV from the valence-band top by a hydrogen-like model.", "The level (0/−1) is shallow: no deeper state of its hole was found by a search that began in PBEsol, and a hydrogen-like model with a calculated band mass of 1.3 free-electron masses binds it by roughly 0.15 eV.", "At a charge of −1, it has 4 N at 1.79 to 1.89 Å, where B had 4 N at 1.64 to 1.70 Å.", "These energies put the crystal 136 meV per atom above its competing phases of other formulas, so it is taken as level with them, which narrows the chemical potentials' range or fixes them.", "With the Fermi level at the valence-band top, the formation energy is 1.47 eV at a charge of +1. By these runs that charge is never stable, and in a larger cell the defect may not keep it.", "N₂ is taken as no richer than at 1000 K and 1 bar, and all else is at 0 K. With the Fermi level less than 2.77 eV below the conduction-band bottom its energy is below zero, so it would form until it had pushed the Fermi level back. No growth is in equilibrium with so unstable a crystal. Its own atoms' chemical potentials are on average 0.14 eV higher than those that are used, and one element's may be several times that, which would shift the formation energies, but not the levels.", "Only the nearest neighbours are listed, so longer bonds may be left out. HSE06 often makes so wide a gap too narrow, by a few tenths of an eV or, in the widest, by over 2 eV, so levels may lie further from one edge or both than is given, and one just inside the true gap may be missed. The edges' error also passes into the formation energies of charged states, and of those with a shallow or localised carrier."]}, "run_times": {"this_property": ["Our DFT code, r²SCAN single point (16 atoms, 63 k-points): 9 s on 4 vCPUs (AMD EPYC 9R45).", "Our DFT code, HSE06 single point with band energies (16 atoms, 63 k-points, bands at 2 k-points): 90 s on 16 vCPUs (AMD EPYC).", "Our DFT code, r²SCAN single point with band energies (16 atoms, 108 k-points, bands at 4 k-points): 35 s on 4 vCPUs (Intel Xeon).", "Our DFT code, r²SCAN DFPT Γ-point phonons, permittivity and Born charges with their ground state (16 atoms, 100 k-points, further k-points of its own for the field's response): 64 s on 16 vCPUs (AMD EPYC).", "pydefect, finite-size charge corrections, 12 runs: 2 to 4 s each on 4 vCPUs, summing to 39 s.", "Its runs, timed or not, include those on the perfect crystal, and any on an element, but not those behind its hull of competing phases."]}}